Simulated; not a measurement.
{"formula": "K5AgO2Te", "space_group": "P4/mmm", "property": "relaxed structure and formation energy", "method": {"name": "r²SCAN+rVV10", "program": "dft"}, "notes": ["A learned potential took the relaxation's first steps, and DFT finished it. No distortion of lower symmetry was looked for, except any that an order of spins or orbitals brings, so the crystal may be unstable against one.", "The values with spin–orbit coupling rest on a further run, with no atom moved. All the others leave it out.", "The hull is built from a list of measured and predicted phases of these elements, in the same method. Most of those were relaxed by a learned potential and then loosely by DFT, which in a few left the potential's cell as it was.", "In our tests the cohesive energies of 22 transition metals missed by 0.4 eV per atom on average, and a compound carries its elements' errors in proportion.", "A label such as K1 counts that element's sites, in the structure's order.", "The formation energy is relative to bcc K, fcc Ag, O₂ molecules and trigonal Te.", "Our list of phases has no other structure of this formula, so none was compared.", "r²SCAN+rVV10 puts Cu's and Ag's filled d levels too high, so such a compound's gap is typically 0.6 to 1.1 eV too narrow, and can close."], "structure": {"cell": {"a": 5.326, "c": 9.283}, "sites": [["K", "1a", 0, 0, 0], ["K", "4i", 0, 0.5, 0.257], ["Ag", "1b", 0, 0, 0.5], ["O", "2g", 0, 0, 0.2841], ["Te", "1c", 0.5, 0.5, 0]], "relaxed_in": "r²SCAN+rVV10", "before_relaxation": {"source": "a calculated one from the Alexandria database", "space_group": "P4/mmm", "cell": {"a": 5.434, "c": 9.471}, "sites": [["K", "1a", 0, 0, 0], ["K", "4i", 0, 0.5, 0.2557], ["Ag", "1b", 0, 0, 0.5], ["O", "2g", 0, 0, 0.2842], ["Te", "1c", 0.5, 0.5, 0]]}}, "values": {"formation_energy_eV_per_atom": -1.156, "energy_above_hull_meV_per_atom": 3, "cohesive_energy_eV_per_atom": 2.93, "band_gap_eV": 1.62, "gap_is_direct": false, "least_direct_gap_eV": 1.73, "density_g_per_cm3": 2.92, "volume_Å3_per_atom": 29.26, "magnetic_order": "none", "formation_energy_with_spin_orbit_eV_per_atom": -1.154, "band_gap_with_spin_orbit_eV": 1.57, "least_direct_gap_with_spin_orbit_eV": 1.73, "dimensions_of_bonding": 3, "is_polar": false, "nearest_neighbours_Å": {"Ag–O": 2.0, "K–O": 2.64, "K–Te": 3.58}, "neighbours": {"K1": "2 O at 2.64 Å (180° apart), 8 K at 3.58 Å and 4 Te at 3.77 Å [KO₂Te₄ octahedron]", "K2": "2 O at 2.68 Å (169° apart), 2 Ag at 3.49 Å, 2 K at 3.58 Å and 2 Te at 3.58 Å", "Ag": "2 O at 2.00 Å (180° apart)", "O": "1 Ag at 2.00 Å and 5 K (1 at 2.64 and 4 at 2.68 Å) [OAgK₅ octahedron, angles 85 to 95°]", "Te": "12 K (8 at 3.58 and 4 at 3.77 Å) [TeK₁₂ cuboctahedron]"}, "lowest_mixture_of_other_formulas": [{"formula": "K6OTe2", "space_group": "P-3m1", "share_of_atoms": 0.438, "formation_energy_eV_per_atom": -1.239, "structure_is_from": "Alexandria"}, {"formula": "K2O", "space_group": "Fm-3m", "share_of_atoms": 0.271, "formation_energy_eV_per_atom": -1.214, "structure_is_from": "the Materials Project"}, {"formula": "K6TeO6", "space_group": "P2_1/c", "share_of_atoms": 0.181, "formation_energy_eV_per_atom": -1.595, "structure_is_by_analogy": true}, {"formula": "Ag", "share_of_atoms": 0.111}], "energy_above_that_mixture_meV_per_atom": 3}, "notes_on_the_results": {"notes": ["The relaxed crystal is itself among the listed phases, one from Alexandria.", "No moments survive from a start with parallel spins.", "The band gap is indirect, from Z to X. The least direct gap lies at X."], "on_the_method": {"known_error": "On compounds with a large volume per atom in our tests, it missed measured formation enthalpies by 0.06 eV per atom and volumes by 1.7% on average. Its competing phases and elements may have used any of our builds. Put on one zero, their energies agreed within 0.13 meV per atom in nine of ten, but about one magnetic run in fifty ended in another state."}}, "run_times": {"relaxation_and_ground_state": ["The learned potential PET-MAD, first guess at the structure, which DFT may not use (9 atoms): 12 s on 4 vCPUs (Intel Xeon).", "r²SCAN+rVV10 single point, 3 runs (9 atoms): from 13 s (36 k-points) to 22 s (150 k-points) on 4 vCPUs (Intel Xeon), summing to 51 s.", "r²SCAN+rVV10 relaxation (9 atoms, 36 k-points, 4 steps): 17 s on 4 vCPUs (Intel Xeon).", "r²SCAN+rVV10 single point with band energies, 2 runs (9 atoms, 36 k-points): 14 s (bands at 45 k-points) and 16 s (bands at 14 k-points) on 4 vCPUs (Intel Xeon).", "r²SCAN+rVV10+SOC single point with band energies (9 atoms, 36 k-points, bands at 11 k-points): 13 s on 16 vCPUs (Intel Xeon).", "Together these used 11 vCPU-minutes."]}}